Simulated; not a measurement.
{"material": "amorphous SiO₂/largely crystalline HfO₂ with an oxide layer of 50% Nd and 50% Sc", "family": "dipole layers between amorphous silica and largely crystalline hafnia", "design": {"dopant": "Sc", "codopant": "Nd", "share": 50}, "added_cations_1e14_per_cm2": {"Nd": 3.63, "Sc": 3.63}, "method": "Learned potentials made this structure. NEP89 quenched the two films, and PET-MAD relaxed them, and then, with every mass set to 25 u, melted the middle of the stack at 5000 K, held it at 3200 K for 4.5 ps, cooled it to 1400 K in 9 ps and then to 100 K, and relaxed it. r²SCAN in our DFT code at 500 eV (PAW, Γ point, dipole correction) then relaxed it for up to 12 steps, towards 0.12 eV/Å. Atoms tagged 0 stayed where the potentials put them, and those tagged 2 moved as one body. The undoped stacks' and crystalline oxides' values were calculated beforehand in our DFT code, with the same PAW files. A threshold shift is the vacuum step of a blank, which is the same stack with a layer of HfO₂, less this stack's. The learned potential is poor for open 4f shells, so it melted La in place of Nd, and only the DFT relaxation tells the two apart. There Nd is trivalent, with its 4f electrons held in the core, so their levels are left out of the gap.", "check_against_measurements": "This method missed its check: for six elements, differences between mean shifts were 0.32 V off, where 0.25 was allowed and predicting no change gives 0.44. That supports a large change's direction, and not its size. The other quantities are unchecked. No measured shift was compared for Nd. Measured with Sc alone, in other stacks: −0.05 V for a whole film of its oxide, with fixed charge taken out (Adachi et al., ECS Transactions 11(4), 157, 2007).", "limits": "There is no silicon channel, gate metal or fixed charge, and the layer was put at the interface by hand. The potentials have no explicit long-range electrostatics. PET-MAD's energies favour large dipoles more than r²SCAN's do, so it probably exaggerates differences between layers. The slab's free faces can set its gap. The melt's height is fixed by an assumed volume for each oxide, which the added thickness mostly repeats.", "note": "This is one small glass. Its step scatters from glass to glass by 0.6 to 1.2 V, depending on the layer, so only the mean of many is a prediction. A state's shares are as our DFT code divides it among the atoms, and another division would give other shares.", "caution": "Some of these results are doubtful; see the notes after them.", "zero_of_the_shifts": "The blank only adds HfO₂ to HfO₂, which should shift nothing, yet its vacuum step lies 0.26 ± 0.05 V from that of the stack with no layer, for an unknown cause. So the zero of these shifts is unsure by about that much, and those from the blank were mostly more negative than the measured ones.", "threshold_shift_of_all_cells_V": {"mean": -0.433, "standard_error": 0.063, "cells": 128, "mean_from_the_stack_with_no_layer": -0.168}, "r2SCAN": {"vacuum_step_hafnia_less_silica_eV": -1.491, "slab_gap_eV": 4.123, "highest_filled_state_shares": {"Si": 0.03, "O": 0.95, "Hf": 0.0, "Sc": 0.0, "Nd": 0.02}, "lowest_empty_state_shares": {"Si": 0.0, "O": 0.44, "Hf": 0.56, "Sc": 0.0, "Nd": 0.0}, "threshold_shift_V": 0.25, "largest_force_left_eV_per_angstrom": 0.097, "dopants": {"Nd": {"effective_coordination_number": 4.68, "oxygen_bond_angstrom": 2.329, "share_of_its_oxygens_on_Si": 0.47, "share_of_its_oxygens_on_Hf": 0.68}, "Sc": {"effective_coordination_number": 4.96, "oxygen_bond_angstrom": 2.08, "share_of_its_oxygens_on_Si": 0.32, "share_of_its_oxygens_on_Hf": 0.74}}, "Si_O_Si_bridges": 39, "oxygens_on_one_Si": 18, "O_O_bonds": 0}, "structure_from_the_learned_potentials": {"cell_angstrom": [10.5, 10.5, 29.0], "elements": "Si Si O O O O Si Si O Si Si Si O O Si O O O O O Si Si Si O Si Si O O Si Si O Si O O O O O Si Si O O O O O O O O O O O Si O Si O O O Si O O O Si O O O O O O O O Si Si O O O O O Hf Hf Hf O O O Hf O O O O O Hf O Hf O Hf O O O O Hf O O Hf O Hf Hf Hf O O Hf Hf O Hf O O O O O Hf O O O O O Hf Hf Hf O Hf O Hf O O O O O O Hf O O O O O Hf O Hf O Sc O Nd O O O O O O O Nd Nd O Sc Sc O Nd Sc O", "tags": "11101110100010000010101010011111000100001110011001001010010111100110010111211111121212222121212112221222111211222212111221212112221111222222112111111111111111111111", "positions_angstrom": [[4.855, 8.07, 12.194], [8.076, 1.057, 9.174], [1.794, 5.646, 9.542], [2.651, 1.291, 7.247], [5.914, 9.418, 16.052], [7.923, 1.256, 12.4], [1.954, 6.625, 14.626], [8.625, 1.405, 6.137], [8.52, 6.934, 12.415], [2.862, 2.906, 7.177], [1.826, 6.92, 8.53], [10.411, 3.842, 6.088], [3.184, 6.934, 15.648], [6.499, 3.457, 7.411], [7.624, 4.631, 7.455], [4.256, 3.054, 6.256], [7.015, 5.874, 6.631], [8.949, 10.359, 5.715], [6.406, 8.587, 12.381], [7.37, 8.236, 5.589], [9.252, 0.48, 11.754], [3.783, 0.12, 7.284], [2.422, 4.224, 9.964], [3.461, 9.398, 6.253], [7.902, 8.281, 11.813], [7.291, 8.768, 8.795], [8.755, 1.414, 7.781], [4.128, 4.145, 13.574], [7.549, 2.227, 18.766], [6.599, 1.877, 11.505], [4.258, 0.498, 14.893], [3.75, 5.326, 12.542], [2.096, 7.242, 5.384], [6.136, 8.044, 7.905], [7.091, 1.838, 5.651], [3.968, 8.791, 13.335], [9.135, 4.276, 7.0], [0.604, 6.722, 5.871], [6.324, 7.329, 6.442], [3.176, 3.6, 8.636], [9.607, 3.692, 12.192], [6.895, 0.85, 18.126], [6.591, 3.298, 12.259], [7.843, 4.937, 9.019], [9.776, 2.42, 5.506], [7.647, 8.034, 10.201], [1.808, 8.265, 9.448], [1.421, 3.504, 6.671], [3.222, 7.095, 7.707], [9.145, 2.081, 19.047], [3.409, 7.758, 6.229], [8.639, 8.682, 7.836], [4.544, 3.785, 15.102], [4.869, 7.239, 5.72], [4.22, 8.338, 10.726], [10.0, 7.893, 5.606], [8.78, 8.806, 6.188], [2.479, 10.285, 11.076], [7.026, 10.352, 9.043], [5.267, 1.057, 11.642], [0.482, 2.856, 12.061], [4.95, 6.42, 12.352], [1.572, 2.942, 13.268], [5.224, 0.85, 7.06], [3.758, 9.966, 8.745], [1.308, 3.229, 10.662], [3.51, 4.558, 11.133], [0.204, 5.249, 5.251], [0.657, 6.54, 7.489], [3.031, 9.242, 10.008], [5.748, 2.313, 6.539], [9.273, 0.601, 10.15], [7.813, 1.33, 15.529], [9.157, 5.243, 18.886], [7.986, 2.52, 23.744], [2.473, 9.361, 16.57], [3.911, 5.914, 17.337], [0.352, 4.289, 19.281], [2.346, 8.951, 18.559], [1.062, 5.364, 15.178], [7.792, 6.2, 16.491], [2.736, 6.024, 23.737], [0.365, 9.24, 16.128], [10.427, 2.522, 23.687], [5.044, 5.045, 15.917], [7.988, 6.018, 23.739], [2.729, 9.523, 23.741], [10.381, 7.775, 21.73], [9.132, 7.772, 23.316], [2.48, 4.447, 18.483], [6.545, 9.519, 22.216], [5.509, 7.161, 17.527], [9.133, 0.769, 23.318], [0.659, 7.991, 17.754], [7.658, 4.266, 21.927], [8.988, 8.516, 15.726], [3.452, 7.161, 18.951], [3.879, 0.771, 23.317], [5.131, 0.77, 21.732], [7.66, 0.767, 21.93], [9.552, 1.656, 16.578], [5.132, 7.769, 21.73], [3.879, 7.772, 23.314], [3.882, 4.272, 23.318], [5.534, 7.896, 19.523], [6.375, 9.633, 20.195], [0.951, 9.41, 20.08], [1.296, 6.024, 22.21], [0.246, 0.771, 19.504], [6.575, 2.419, 20.058], [6.546, 6.018, 22.215], [7.659, 7.771, 21.928], [5.131, 4.27, 21.733], [10.383, 0.771, 21.731], [5.064, 4.64, 18.513], [10.428, 6.024, 23.684], [7.792, 2.948, 14.049], [9.91, 10.459, 17.772], [1.075, 2.565, 20.101], [2.409, 7.775, 21.922], [2.411, 0.774, 21.925], [4.169, 9.574, 19.159], [6.545, 2.517, 22.217], [3.905, 4.223, 19.992], [1.293, 9.524, 22.211], [1.949, 0.598, 18.492], [5.834, 0.977, 16.131], [10.423, 9.524, 23.686], [1.296, 2.523, 22.213], [2.734, 2.523, 23.742], [6.41, 6.152, 20.097], [7.587, 8.094, 18.635], [7.658, 4.836, 13.986], [9.594, 3.186, 15.064], [5.17, 9.519, 23.684], [9.133, 4.268, 23.314], [5.176, 2.519, 23.69], [5.178, 6.023, 23.69], [7.981, 9.52, 23.749], [2.41, 4.273, 21.927], [4.529, 1.401, 17.59], [7.305, 8.103, 16.732], [10.382, 4.269, 21.728], [5.211, 0.756, 19.503], [0.635, 2.916, 17.287], [7.145, 5.267, 18.181], [1.018, 5.935, 20.115], [7.842, 4.993, 11.193], [0.094, 1.234, 12.219], [7.224, 2.175, 10.011], [0.325, 0.672, 15.453], [3.173, 3.184, 15.843], [2.476, 6.162, 13.137], [5.798, 2.729, 14.959], [3.799, 2.349, 19.812], [9.25, 6.197, 14.659], [3.305, 0.944, 12.762], [0.924, 7.875, 14.616], [1.148, 3.384, 15.192], [4.023, 9.063, 15.322], [7.466, 3.364, 17.639], [9.703, 7.523, 19.51], [2.725, 2.322, 17.844], [8.996, 9.442, 12.148]]}, "structure_after_r2SCAN": {"cell_angstrom": [10.5, 10.5, 29.0], "elements": "Si Si O O O O Si Si O Si Si Si O O Si O O O O O Si Si Si O Si Si O O Si Si O Si O O O O O Si Si O O O O O O O O O O O Si O Si O O O Si O O O Si O O O O O O O O Si Si O O O O O Hf Hf Hf O O O Hf O O O O O Hf O Hf O Hf O O O O Hf O O Hf O Hf Hf Hf O O Hf Hf O Hf O O O O O Hf O O O O O Hf Hf Hf O Hf O Hf O O O O O O Hf O O O O O Hf O Hf O Sc O Nd O O O O O O O Nd Nd O Sc Sc O Nd Sc O", "tags": "11101110100010000010101010011111000100001110011001001010010111100110010111211111121212222121212112221222111211222212111221212112221111222222112111111111111111111111", "positions_angstrom": [[4.976, 8.095, 12.095], [8.067, 1.066, 9.16], [1.775, 5.653, 9.544], [2.651, 1.291, 7.247], [6.27, 9.514, 15.888], [7.956, 1.343, 12.318], [2.23, 6.733, 14.489], [8.625, 1.405, 6.137], [8.678, 7.022, 12.375], [2.862, 2.906, 7.177], [1.826, 6.92, 8.53], [10.411, 3.842, 6.088], [3.462, 7.0, 15.516], [6.499, 3.457, 7.411], [7.624, 4.631, 7.455], [4.256, 3.054, 6.256], [7.015, 5.874, 6.631], [8.949, 10.359, 5.715], [6.504, 8.661, 12.327], [7.37, 8.236, 5.589], [9.282, 0.544, 11.709], [3.783, 0.12, 7.284], [2.452, 4.25, 9.938], [3.461, 9.398, 6.253], [7.999, 8.338, 11.776], [7.291, 8.768, 8.795], [8.755, 1.414, 7.781], [4.344, 4.188, 13.428], [7.905, 2.363, 18.568], [6.648, 2.042, 11.452], [4.573, 0.546, 14.732], [3.947, 5.362, 12.405], [2.096, 7.242, 5.384], [6.136, 8.044, 7.905], [7.091, 1.838, 5.651], [4.097, 8.798, 13.249], [9.135, 4.276, 7.0], [0.604, 6.722, 5.871], [6.324, 7.329, 6.442], [3.176, 3.6, 8.636], [9.71, 3.7, 12.189], [7.259, 0.991, 17.921], [6.788, 3.484, 12.143], [7.843, 4.937, 9.019], [9.776, 2.42, 5.506], [7.706, 8.026, 10.183], [1.823, 8.26, 9.46], [1.421, 3.504, 6.671], [3.222, 7.095, 7.707], [9.501, 2.203, 18.841], [3.409, 7.758, 6.229], [8.639, 8.682, 7.836], [4.837, 3.843, 14.93], [4.869, 7.239, 5.72], [4.298, 8.345, 10.651], [10.0, 7.893, 5.606], [8.78, 8.806, 6.188], [2.537, 10.268, 11.101], [7.026, 10.352, 9.043], [5.276, 1.305, 11.648], [0.587, 2.851, 12.018], [5.157, 6.445, 12.202], [1.754, 2.92, 13.151], [5.224, 0.85, 7.06], [3.758, 9.966, 8.745], [1.338, 3.246, 10.606], [3.6, 4.59, 11.033], [0.204, 5.249, 5.251], [0.657, 6.54, 7.489], [3.053, 9.237, 10.01], [5.748, 2.313, 6.539], [9.293, 0.644, 10.111], [8.157, 1.443, 15.344], [9.546, 5.395, 18.689], [8.357, 2.649, 23.533], [2.795, 9.464, 16.394], [4.273, 6.011, 17.174], [0.726, 4.405, 19.055], [2.703, 9.061, 18.372], [1.298, 5.496, 15.042], [8.165, 6.317, 16.324], [3.107, 6.154, 23.527], [0.685, 9.36, 15.957], [10.799, 2.652, 23.476], [5.336, 5.11, 15.737], [8.359, 6.148, 23.528], [3.1, 9.653, 23.531], [10.752, 7.905, 21.52], [9.503, 7.901, 23.106], [2.868, 4.569, 18.271], [6.916, 9.649, 22.006], [5.891, 7.255, 17.338], [9.504, 0.898, 23.108], [0.995, 8.108, 17.581], [8.03, 4.396, 21.717], [9.335, 8.598, 15.518], [3.829, 7.296, 18.765], [4.251, 0.9, 23.106], [5.503, 0.899, 21.522], [8.032, 0.897, 21.72], [9.864, 1.773, 16.41], [5.503, 7.898, 21.519], [4.251, 7.902, 23.103], [4.253, 4.401, 23.108], [5.903, 8.022, 19.326], [6.751, 9.76, 19.98], [1.306, 9.524, 19.878], [1.667, 6.154, 22.0], [0.603, 0.888, 19.298], [6.944, 2.552, 19.862], [6.917, 6.148, 22.005], [8.031, 7.9, 21.718], [5.503, 4.399, 21.523], [10.754, 0.9, 21.52], [5.449, 4.772, 18.366], [10.8, 6.153, 23.473], [8.135, 3.09, 13.889], [10.25, 10.563, 17.589], [1.446, 2.689, 19.89], [2.781, 7.904, 21.712], [2.782, 0.903, 21.715], [4.536, 9.7, 18.946], [6.916, 2.646, 22.006], [4.265, 4.331, 19.803], [1.664, 9.654, 22.001], [2.299, 0.704, 18.294], [6.176, 1.062, 15.919], [10.795, 9.654, 23.476], [1.668, 2.652, 22.003], [3.106, 2.653, 23.532], [6.804, 6.294, 19.903], [8.01, 8.205, 18.454], [7.929, 4.957, 13.888], [9.912, 3.328, 14.959], [5.542, 9.649, 23.474], [9.504, 4.397, 23.104], [5.548, 2.649, 23.48], [5.549, 6.153, 23.479], [8.352, 9.649, 23.539], [2.782, 4.402, 21.717], [4.884, 1.493, 17.388], [7.678, 8.218, 16.569], [10.754, 4.398, 21.518], [5.58, 0.871, 19.293], [0.983, 3.041, 17.135], [7.525, 5.408, 18.015], [1.4, 6.051, 19.905], [8.017, 5.124, 11.174], [0.132, 1.266, 12.191], [7.221, 2.209, 9.932], [0.658, 0.795, 15.291], [3.476, 3.233, 15.672], [2.702, 6.225, 13.005], [6.097, 2.809, 14.784], [4.17, 2.46, 19.606], [9.557, 6.322, 14.534], [3.39, 0.948, 12.751], [1.227, 7.996, 14.45], [1.444, 3.508, 15.076], [4.369, 9.127, 15.197], [7.829, 3.506, 17.451], [10.106, 7.609, 19.317], [3.091, 2.414, 17.658], [9.054, 9.516, 12.125]]}, "notes_on_the_results": {"known_limit": "Where our DFT code holds a lanthanide's 4f shell in the core, it uses pslibrary's PAW files with an added f projector. That projector was set by agreement with VASP, so a repeat in VASP isn't wholly independent. "}, "run_times": ["melt and quench of 2 cells with the learned potential PET-MAD, 64 runs (164 atoms): 2,202 to 6,378 s each on 4 vCPUs (AMD EPYC, Intel Xeon).", "r²SCAN relaxation in our DFT code, 128 runs (164 atoms): 132 to 704 s each on 16 vCPUs (AMD EPYC, Intel Xeon).", "HSE06 single point in our DFT code, 4 runs (164 atoms): 435 to 778 s each on 16 vCPUs (AMD EPYC)."]}